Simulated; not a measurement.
{"material": "amorphous SiO₂/largely crystalline HfO₂ with an oxide layer of 75% Gd and 25% B", "family": "dipole layers between amorphous silica and largely crystalline hafnia", "design": {"dopant": "B", "codopant": "Gd", "share": 75}, "added_cations_1e14_per_cm2": {"B": 1.81, "Gd": 5.44}, "method": "Learned potentials made this structure. NEP89 quenched the two films, and PET-MAD relaxed them, and then, with every mass set to 25 u, melted the middle of the stack at 5000 K, held it at 3200 K for 4.5 ps, cooled it to 1400 K in 9 ps and then to 100 K, and relaxed it. r²SCAN in VASP at 420 eV (PAW, Γ point, dipole correction) then relaxed it for up to 12 steps, towards 0.12 eV/Å. Atoms tagged 0 stayed where the potentials put them, and those tagged 2 moved as one body. A threshold shift is the vacuum step of a blank, which is the same stack with a layer of HfO₂, less this stack's. The learned potential is poor for open 4f shells, so it melted Y in place of Gd, and only the DFT relaxation tells the two apart. There Gd is trivalent, with its 4f electrons held in the core, so their levels are left out of the gap. Our DFT code has no PAW file of Eu, Gd or Yb with 4f in the core, so VASP calculated these cells. The undoped ones are our DFT code's.", "check_against_measurements": "This method missed its check: for six elements, differences between mean shifts were 0.32 V off, where 0.25 was allowed and predicting no change gives 0.44. That supports a large change's direction, and not its size. The other quantities are unchecked. No measured shift was compared for B. Measured with Gd alone, in other stacks: about −0.35 V from a cap of unknown dose, though +0.11 V without the gate's silicon overlayer (Caraveo-Frescas et al., Applied Physics Letters, 2012).", "limits": "There is no silicon channel, gate metal or fixed charge, and the layer was put at the interface by hand. The potentials have no explicit long-range electrostatics. PET-MAD's energies favour large dipoles more than r²SCAN's do, so it probably exaggerates differences between layers. The slab's free faces can set its gap. The melt's height is fixed by an assumed volume for each oxide, which the added thickness mostly repeats.", "note": "This is one small glass. Its step scatters from glass to glass by 0.6 to 1.2 V, depending on the layer, so only the mean of many is a prediction. A state's shares are of its weight inside VASP's PAW spheres, and another division would give other shares.", "zero_of_the_shifts": "The blank only adds HfO₂ to HfO₂, which should shift nothing, yet its vacuum step lies 0.26 ± 0.05 V from that of the stack with no layer, for an unknown cause. So the zero of these shifts is unsure by about that much, and those from the blank were mostly more negative than the measured ones.", "threshold_shift_of_all_cells_V": {"mean": -0.361, "standard_error": 0.087, "cells": 128, "mean_from_the_stack_with_no_layer": -0.096}, "r2SCAN": {"vacuum_step_hafnia_less_silica_eV": -3.334, "slab_gap_eV": 2.668, "highest_filled_state_shares": {"O": 0.97, "Si": 0.0, "Hf": 0.0, "B": 0.0, "Gd": 0.02}, "lowest_empty_state_shares": {"O": 0.14, "Si": 0.0, "Hf": 0.85, "B": 0.0, "Gd": 0.0}, "threshold_shift_V": 1.775, "largest_force_left_eV_per_angstrom": 0.331, "dopants": {"B": {"effective_coordination_number": 2.43, "oxygen_bond_angstrom": 1.32, "share_of_its_oxygens_on_Si": 0.2, "share_of_its_oxygens_on_Hf": 0.6}, "Gd": {"effective_coordination_number": 4.75, "oxygen_bond_angstrom": 2.257, "share_of_its_oxygens_on_Si": 0.38, "share_of_its_oxygens_on_Hf": 0.58}}, "Si_O_Si_bridges": 43, "oxygens_on_one_Si": 11, "O_O_bonds": 0}, "structure_from_the_learned_potentials": {"cell_angstrom": [10.5, 10.5, 29.0], "elements": "O O Si O O O O Si Si O O Si O O O Si O O Si Si Si O O Si O O O Si O O Si Si O O O O O Si Si O O O Si Si O O Si O O Si O O O O O O O O O Si O Si Si O O O O Si Si O O Si O Hf O Hf O Hf Hf O O Hf Hf O O O O Hf O O O O O O O Hf O Hf O Hf O Hf O O Hf O O Hf O O O Hf O Hf O O O O O Hf O O O Hf O O O O Hf Hf O Hf Hf Hf O O O Hf O O O O O Hf O B Gd O B O O O O Gd O O O O Gd O Gd Gd O Gd", "tags": "01110100010100111001001000001100110001001010111011101010000110101111011111221112112122221122211211111212211122222222111112111212122112122221122211111111111111111111", "positions_angstrom": [[2.293, 9.936, 7.112], [6.406, 0.185, 10.564], [5.712, 9.678, 13.078], [0.559, 6.785, 9.712], [10.026, 10.475, 7.317], [7.169, 9.191, 12.448], [7.614, 9.796, 6.008], [3.198, 8.731, 6.518], [0.568, 2.601, 8.585], [3.848, 2.753, 10.17], [9.346, 1.275, 5.22], [3.812, 8.641, 15.041], [1.461, 1.271, 8.593], [9.196, 4.045, 5.352], [5.754, 3.8, 11.912], [6.52, 6.876, 9.655], [5.316, 8.878, 14.478], [6.15, 9.936, 8.164], [1.002, 10.329, 8.012], [7.396, 4.39, 11.694], [3.392, 6.002, 7.394], [3.493, 7.612, 7.67], [7.5, 4.582, 13.352], [0.441, 7.893, 5.717], [5.853, 1.203, 6.202], [0.282, 7.858, 7.359], [1.754, 5.787, 7.46], [6.083, 5.442, 6.659], [7.589, 8.183, 9.983], [9.77, 6.292, 15.177], [0.398, 6.431, 8.169], [9.341, 2.633, 6.141], [6.933, 5.626, 10.629], [3.322, 4.922, 10.946], [2.081, 8.043, 5.445], [0.166, 2.857, 7.043], [4.703, 9.292, 6.036], [3.038, 4.06, 9.566], [6.062, 10.117, 6.548], [10.09, 9.16, 5.136], [10.159, 3.065, 17.459], [6.029, 2.026, 8.663], [4.14, 8.84, 10.515], [9.2, 10.286, 5.912], [0.771, 9.435, 9.376], [1.489, 3.793, 9.203], [9.621, 1.814, 13.904], [9.614, 5.577, 7.574], [9.956, 1.877, 12.3], [4.206, 3.641, 11.532], [9.848, 2.362, 9.619], [6.267, 6.156, 8.102], [8.172, 3.163, 18.806], [4.55, 5.86, 6.193], [10.182, 0.453, 14.573], [10.116, 6.56, 5.206], [7.469, 5.895, 5.886], [5.995, 3.833, 6.663], [8.076, 2.392, 7.121], [5.569, 0.504, 9.25], [4.567, 9.246, 12.013], [9.087, 5.544, 5.997], [9.064, 1.796, 10.931], [3.85, 4.76, 8.364], [4.138, 10.246, 9.604], [2.681, 8.184, 10.536], [5.121, 7.631, 9.994], [1.064, 8.227, 10.432], [6.465, 2.39, 7.145], [7.849, 2.862, 11.146], [0.424, 8.179, 11.899], [7.57, 9.587, 10.902], [6.435, 4.59, 20.063], [8.271, 8.544, 19.378], [4.673, 0.561, 21.854], [8.165, 1.822, 23.433], [2.396, 5.436, 15.323], [1.205, 6.586, 19.803], [3.154, 1.381, 16.834], [6.411, 2.974, 23.862], [6.682, 3.456, 16.28], [9.925, 6.907, 16.989], [9.911, 4.408, 22.331], [3.739, 7.626, 16.388], [4.672, 5.81, 21.849], [9.918, 0.532, 23.807], [1.162, 0.566, 21.85], [4.667, 7.07, 23.43], [2.444, 4.757, 20.022], [1.377, 0.352, 17.656], [9.921, 8.223, 23.86], [8.168, 8.538, 22.047], [4.67, 8.537, 22.042], [6.891, 9.908, 20.027], [1.134, 8.588, 19.078], [4.666, 1.823, 23.433], [9.19, 4.969, 11.491], [6.065, 3.429, 18.132], [3.147, 10.003, 15.782], [1.097, 3.336, 19.128], [6.224, 1.879, 19.807], [1.163, 1.823, 23.432], [3.055, 7.042, 18.781], [1.162, 3.29, 22.041], [1.164, 7.074, 23.427], [2.957, 9.902, 20.348], [10.134, 4.559, 20.177], [8.106, 1.214, 19.899], [6.422, 0.532, 23.805], [4.665, 3.284, 22.038], [2.915, 5.781, 23.792], [9.918, 9.66, 22.334], [8.161, 5.816, 21.85], [2.914, 4.404, 22.328], [8.163, 3.289, 22.043], [1.157, 5.814, 21.847], [4.606, 2.12, 17.986], [2.271, 3.413, 17.411], [4.776, 4.997, 17.908], [2.566, 8.814, 17.564], [6.974, 7.065, 19.503], [2.915, 8.22, 23.858], [10.323, 1.827, 19.832], [4.349, 0.894, 19.704], [9.64, 7.02, 19.651], [6.416, 5.781, 23.806], [0.822, 8.348, 16.326], [6.415, 8.222, 23.864], [2.887, 5.389, 17.177], [6.421, 9.656, 22.336], [8.173, 0.565, 21.852], [1.106, 0.152, 19.739], [8.325, 5.336, 19.53], [6.414, 4.407, 22.333], [10.454, 3.102, 14.54], [9.913, 2.974, 23.86], [2.915, 0.531, 23.801], [8.167, 7.07, 23.434], [2.914, 2.972, 23.858], [2.507, 1.829, 19.654], [9.652, 9.897, 20.208], [1.168, 8.54, 22.036], [9.912, 5.782, 23.803], [2.918, 9.656, 22.333], [3.618, 3.104, 12.904], [10.281, 5.091, 12.083], [5.801, 2.664, 14.066], [0.847, 5.241, 12.766], [9.09, 2.474, 17.959], [8.706, 1.114, 17.858], [8.812, 0.162, 10.763], [3.993, 10.233, 18.12], [0.93, 5.789, 17.945], [8.563, 4.264, 15.23], [8.11, 2.16, 14.372], [8.482, 5.55, 17.564], [3.679, 2.39, 15.307], [5.706, 0.73, 13.434], [2.055, 3.637, 14.26], [2.824, 8.098, 13.934], [0.936, 7.335, 13.809], [4.965, 6.295, 19.666], [8.778, 8.609, 17.455], [10.062, 10.266, 16.505]]}, "structure_after_r2SCAN": {"cell_angstrom": [10.5, 10.5, 29.0], "elements": "O O Si O O O O Si Si O O Si O O O Si O O Si Si Si O O Si O O O Si O O Si Si O O O O O Si Si O O O Si Si O O Si O O Si O O O O O O O O O Si O Si Si O O O O Si Si O O Si O Hf O Hf O Hf Hf O O Hf Hf O O O O Hf O O O O O O O Hf O Hf O Hf O Hf O O Hf O O Hf O O O Hf O Hf O O O O O Hf O O O Hf O O O O Hf Hf O Hf Hf Hf O O O Hf O O O O O Hf O B Gd O B O O O O Gd O O O O Gd O Gd Gd O Gd", "tags": "01110100010100111001001000001100110001001010111011101010000110101111011111221112112122221122211211111212211122222222111112111212122112122221122211111111111111111111", "positions_angstrom": [[2.293, 9.936, 7.112], [6.413, 0.177, 10.563], [5.769, 9.614, 13.051], [0.582, 6.782, 9.712], [10.026, 10.475, 7.317], [7.222, 9.148, 12.406], [7.614, 9.796, 6.008], [3.198, 8.731, 6.518], [0.568, 2.601, 8.585], [3.89, 2.748, 10.104], [9.346, 1.275, 5.22], [3.838, 8.619, 14.937], [1.461, 1.271, 8.593], [9.196, 4.045, 5.352], [5.774, 3.859, 11.885], [6.524, 6.892, 9.616], [5.371, 8.766, 14.428], [6.15, 9.936, 8.164], [1.002, 10.329, 8.012], [7.424, 4.393, 11.589], [3.392, 6.002, 7.394], [3.493, 7.612, 7.67], [7.655, 4.603, 13.223], [0.441, 7.893, 5.717], [5.853, 1.203, 6.202], [0.282, 7.858, 7.359], [1.754, 5.787, 7.46], [6.083, 5.442, 6.659], [7.596, 8.192, 9.925], [9.837, 6.291, 15.12], [0.398, 6.431, 8.169], [9.341, 2.633, 6.141], [6.949, 5.651, 10.588], [3.309, 4.884, 10.958], [2.081, 8.043, 5.445], [0.166, 2.857, 7.043], [4.703, 9.292, 6.036], [3.036, 4.05, 9.552], [6.062, 10.117, 6.548], [10.09, 9.16, 5.136], [10.229, 3.17, 17.36], [6.029, 2.026, 8.663], [4.145, 8.84, 10.499], [9.2, 10.286, 5.912], [0.777, 9.438, 9.366], [1.481, 3.784, 9.232], [9.654, 1.778, 13.789], [9.614, 5.577, 7.574], [9.972, 1.933, 12.198], [4.248, 3.609, 11.473], [9.815, 2.361, 9.561], [6.267, 6.156, 8.102], [8.23, 3.253, 18.694], [4.55, 5.86, 6.193], [10.184, 0.359, 14.36], [10.116, 6.56, 5.206], [7.469, 5.895, 5.886], [5.995, 3.833, 6.663], [8.076, 2.392, 7.121], [5.57, 0.507, 9.246], [4.608, 9.232, 11.993], [9.087, 5.544, 5.997], [9.041, 1.793, 10.858], [3.85, 4.76, 8.364], [4.138, 10.255, 9.608], [2.683, 8.188, 10.549], [5.123, 7.635, 9.972], [1.073, 8.236, 10.403], [6.465, 2.39, 7.145], [7.807, 2.836, 11.079], [0.378, 8.218, 11.845], [7.59, 9.576, 10.856], [6.495, 4.682, 19.945], [8.346, 8.627, 19.256], [4.749, 0.685, 21.699], [8.241, 1.947, 23.278], [2.404, 5.467, 15.175], [1.261, 6.665, 19.664], [3.207, 1.416, 16.735], [6.487, 3.098, 23.707], [6.72, 3.477, 16.194], [9.966, 6.945, 16.9], [9.987, 4.532, 22.175], [3.73, 7.605, 16.291], [4.748, 5.934, 21.693], [9.994, 0.656, 23.652], [1.237, 0.69, 21.694], [4.743, 7.194, 23.275], [2.518, 4.832, 19.924], [1.429, 0.393, 17.512], [9.996, 8.347, 23.705], [8.244, 8.663, 21.892], [4.746, 8.661, 21.886], [6.96, 9.993, 19.908], [1.205, 8.683, 18.993], [4.742, 1.947, 23.278], [9.227, 4.906, 11.228], [6.106, 3.498, 18.019], [3.198, 9.995, 15.679], [1.182, 3.437, 18.976], [6.287, 1.955, 19.675], [1.238, 1.947, 23.276], [3.07, 7.112, 18.655], [1.238, 3.414, 21.885], [1.24, 7.198, 23.272], [3.026, 10.013, 20.211], [10.209, 4.672, 20.051], [8.164, 1.31, 19.754], [6.497, 0.656, 23.649], [4.74, 3.408, 21.883], [2.99, 5.905, 23.637], [9.994, 9.784, 22.178], [8.236, 5.94, 21.694], [2.989, 4.528, 22.172], [8.238, 3.413, 21.887], [1.232, 5.938, 21.692], [4.668, 2.178, 17.859], [2.352, 3.501, 17.293], [4.814, 5.052, 17.78], [2.594, 8.866, 17.447], [7.074, 7.148, 19.383], [2.991, 8.345, 23.703], [10.401, 1.927, 19.682], [4.423, 0.962, 19.542], [9.712, 7.105, 19.484], [6.491, 5.905, 23.651], [0.857, 8.376, 16.271], [6.491, 8.346, 23.708], [2.937, 5.477, 17.006], [6.496, 9.78, 22.18], [8.249, 0.689, 21.696], [1.171, 0.25, 19.586], [8.383, 5.417, 19.41], [6.489, 4.532, 22.177], [10.517, 3.01, 14.49], [9.988, 3.098, 23.705], [2.991, 0.655, 23.645], [8.242, 7.194, 23.279], [2.99, 3.096, 23.703], [2.569, 1.895, 19.457], [9.716, 10.001, 20.064], [1.243, 8.664, 21.881], [9.987, 5.906, 23.647], [2.994, 9.78, 22.178], [3.676, 2.969, 12.806], [10.289, 5.073, 11.855], [5.843, 2.642, 13.98], [0.784, 5.203, 12.649], [9.163, 2.567, 17.857], [8.769, 1.207, 17.739], [8.823, 0.157, 10.719], [4.055, 10.28, 17.987], [0.995, 5.824, 17.831], [8.622, 4.276, 15.134], [8.159, 2.134, 14.293], [8.513, 5.622, 17.471], [3.734, 2.414, 15.227], [5.763, 0.646, 13.485], [2.091, 3.637, 14.103], [2.844, 8.108, 13.826], [0.932, 7.329, 13.708], [5.025, 6.422, 19.5], [8.819, 8.648, 17.345], [10.066, 10.32, 16.355]]}, "run_times": ["melt and quench of 2 cells with the learned potential PET-MAD, 64 runs (164 atoms): 2,567 to 9,556 s each on 4 vCPUs (AMD EPYC, Intel Xeon).", "r²SCAN relaxation in VASP, 128 runs (164 atoms): 756 to 5,720 s each on 16 vCPUs (AMD EPYC, Intel Xeon).", "HSE06 single point in VASP, 4 runs (164 atoms): 1,456 to 2,248 s each on 16 vCPUs (AMD EPYC, Intel Xeon)."]}